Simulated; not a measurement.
{"series": "X• + HF → X–F + H (X is the site's own atom), at the dangling bond that H107 leaves in a stack of SiO₂ on relaxed Si₀.₇₅Ge₀.₂₅(001), and in stacks of the same bonding, by the channel's share of Ge", "what_changes": "the channel's share of Ge", "about": "These values are gathered from the members' own records, and the series may have further members that aren't given here. A pair of members is compared in the methods that have both. The methods disagree on it if two put it in opposite orders, each by more than any stated margin, and it's otherwise too close to tell if one is within that margin. Signs are counted likewise. A percentage is null where the mean size is within the margin. Agreement between methods doesn't show that they're right.", "quantities": [{"quantity": "the barrier from the start, in eV", "methods_and_checks": [{"for": ["25%: a dangling bond on Ge, backed by two Si and one Ge, with Si₀.₇₅Ge₀.₂₅"], "about": "Plane-wave PAW DFT, with waves that fade out about a cutoff of 510 eV and end at 561, the one k-point (¼, ¼, ¼) and 0.01 eV of Gaussian smearing. A learned potential proposed each route, and r²SCAN and HSE06 each relaxed its ends and its elastic band, unless a member's note says otherwise. The other hybrids are single points on HSE06's path, and the other functionals on r²SCAN's. Each member has its own lowest route, so the partner atoms can differ, as well as what the series changes. A route has a start and an end. Each is this route's own local minimum, with the reactants or the products side by side, and their lowest form can lie well under it. A site alone was relaxed once from the clean stack's structure, with no search for lower forms. Against 10 measured activation energies of H₂'s reaction with dangling bonds and of the H's loss, with zero-point terms, HSE06 was 0.35 eV off on average (16% of their size). That missed our marks, but beat predicting no change between like cases. The others' mean misses were: HISS 0.36 eV (17%), r²SCAN 0.39 eV (18%). At the Si and Ge of a channel, its barriers counted from H₂ in the gas were on average 0.33 eV too low (21%), and its energies to free an H atom 0.48 eV too high (18%). Some of the measured barriers count from H₂ dissolved in the oxide, which could move that first error by 0.1 eV (6%) either way. Those are all in Si, SiGe, SiC or SiO₂, and no other material's, passivant's or step's energy was checked. On SiO₂ on relaxed Si₀.₇₅Ge₀.₂₅(001): The alloy's order has two planes of pure Si and two of half Ge in turn, which a trend with depth will follow."}, {"for": ["50%: a dangling bond on Ge, backed by two Si and one Ge, with Si₀.₅Ge₀.₅"], "about": "Plane-wave PAW DFT, with waves that fade out about a cutoff of 510 eV and end at 561, the one k-point (¼, ¼, ¼) and 0.01 eV of Gaussian smearing. A learned potential proposed each route, and r²SCAN and HSE06 each relaxed its ends and its elastic band, unless a member's note says otherwise. The other hybrids are single points on HSE06's path, and the other functionals on r²SCAN's. Each member has its own lowest route, so the partner atoms can differ, as well as what the series changes. A route has a start and an end. Each is this route's own local minimum, with the reactants or the products side by side, and their lowest form can lie well under it. A site alone was relaxed once from the clean stack's structure, with no search for lower forms. Against 10 measured activation energies of H₂'s reaction with dangling bonds and of the H's loss, with zero-point terms, HSE06 was 0.35 eV off on average (16% of their size). That missed our marks, but beat predicting no change between like cases. The others' mean misses were: HISS 0.36 eV (17%), r²SCAN 0.39 eV (18%). At the Si and Ge of a channel, its barriers counted from H₂ in the gas were on average 0.33 eV too low (21%), and its energies to free an H atom 0.48 eV too high (18%). Some of the measured barriers count from H₂ dissolved in the oxide, which could move that first error by 0.1 eV (6%) either way. Those are all in Si, SiGe, SiC or SiO₂, and no other material's, passivant's or step's energy was checked."}, {"for": ["75%: a dangling bond on Ge, backed by two Si and one Ge, with Si₀.₂₅Ge₀.₇₅"], "about": "Plane-wave PAW DFT, with waves that fade out about a cutoff of 510 eV and end at 561, the one k-point (¼, ¼, ¼) and 0.01 eV of Gaussian smearing. A learned potential proposed each route, and r²SCAN and HSE06 each relaxed its ends and its elastic band, unless a member's note says otherwise. The other hybrids are single points on HSE06's path, and the other functionals on r²SCAN's. Each member has its own lowest route, so the partner atoms can differ, as well as what the series changes. A route has a start and an end. Each is this route's own local minimum, with the reactants or the products side by side, and their lowest form can lie well under it. A site alone was relaxed once from the clean stack's structure, with no search for lower forms. Against 10 measured activation energies of H₂'s reaction with dangling bonds and of the H's loss, with zero-point terms, HSE06 was 0.35 eV off on average (16% of their size). That missed our marks, but beat predicting no change between like cases. The others' mean misses were: HISS 0.36 eV (17%), r²SCAN 0.39 eV (18%). At the Si and Ge of a channel, its barriers counted from H₂ in the gas were on average 0.33 eV too low (21%), and its energies to free an H atom 0.48 eV too high (18%). Some of the measured barriers count from H₂ dissolved in the oxide, which could move that first error by 0.1 eV (6%) either way. Those are all in Si, SiGe, SiC or SiO₂, and no other material's, passivant's or step's energy was checked. On SiO₂ on relaxed Si₀.₂₅Ge₀.₇₅(001): The alloy's order has two planes of pure Ge and two of half Ge in turn, which a trend with depth will follow."}], "members": [{"member": "25%: a dangling bond on Ge, backed by two Si and one Ge, with Si₀.₇₅Ge₀.₂₅", "note": "In HSE06 and r²SCAN the H that is given off ends bonded to Si92, and not as a free atom.", "HSE06": 1.76, "HISS": 1.98, "LC-ωPBE": 1.95, "r²SCAN": 1.66, "r²SCAN+rVV10": 1.66, "RPBE": 1.42}, {"member": "50%: a dangling bond on Ge, backed by two Si and one Ge, with Si₀.₅Ge₀.₅", "note": "In HSE06 and r²SCAN the H that is given off ends bonded to Si92, and not as a free atom.", "HSE06": 1.8, "HISS": 1.99, "LC-ωPBE": 1.93, "r²SCAN": 1.71, "r²SCAN+rVV10": 1.71, "RPBE": 1.53}, {"member": "75%: a dangling bond on Ge, backed by two Si and one Ge, with Si₀.₂₅Ge₀.₇₅", "note": "In HSE06 and r²SCAN the H that is given off ends bonded to Si92, and not as a free atom.", "HSE06": 1.72, "HISS": 1.91, "LC-ωPBE": 1.85, "r²SCAN": 1.63, "r²SCAN+rVV10": 1.63, "RPBE": 1.48}], "agreement": {"margin": 0.05, "all methods": {"on_each_member's_sign": {"agree": 3, "disagree": 0}, "on_each_pair's_order": {"agree": 0, "disagree": 1, "too_close_to_tell": 2}}, "HISS against HSE06": {"on_each_member's_sign": {"agree": 3, "disagree": 0}, "on_each_pair's_order": {"agree": 1, "disagree": 0, "too_close_to_tell": 2}, "mean_difference": 0.2, "mean_absolute_difference_as_percent_of_the_mean_size": 11.4, "mean_absolute_difference_in_changes_between_members_as_percent_of_their_mean_size": 37.5}, "LC-ωPBE against HSE06": {"on_each_member's_sign": {"agree": 3, "disagree": 0}, "on_each_pair's_order": {"agree": 1, "disagree": 0, "too_close_to_tell": 2}, "mean_difference": 0.15, "mean_absolute_difference_as_percent_of_the_mean_size": 8.5, "mean_absolute_difference_in_changes_between_members_as_percent_of_their_mean_size": 75.0}, "r²SCAN against HSE06": {"on_each_member's_sign": {"agree": 3, "disagree": 0}, "on_each_pair's_order": {"agree": 1, "disagree": 0, "too_close_to_tell": 2}, "mean_difference": -0.0933, "mean_absolute_difference_as_percent_of_the_mean_size": 5.3, "mean_absolute_difference_in_changes_between_members_as_percent_of_their_mean_size": 12.5}, "r²SCAN+rVV10 against HSE06": {"on_each_member's_sign": {"agree": 3, "disagree": 0}, "on_each_pair's_order": {"agree": 1, "disagree": 0, "too_close_to_tell": 2}, "mean_difference": -0.0933, "mean_absolute_difference_as_percent_of_the_mean_size": 5.3, "mean_absolute_difference_in_changes_between_members_as_percent_of_their_mean_size": 12.5}, "RPBE against HSE06": {"on_each_member's_sign": {"agree": 3, "disagree": 0}, "on_each_pair's_order": {"agree": 0, "disagree": 0, "too_close_to_tell": 3}, "mean_difference": -0.283, "mean_absolute_difference_as_percent_of_the_mean_size": 16.1, "mean_absolute_difference_in_changes_between_members_as_percent_of_their_mean_size": 125.0}}}, {"quantity": "the reverse barrier, in eV", "methods_and_checks": [{"for": ["25%: a dangling bond on Ge, backed by two Si and one Ge, with Si₀.₇₅Ge₀.₂₅"], "about": "Plane-wave PAW DFT, with waves that fade out about a cutoff of 510 eV and end at 561, the one k-point (¼, ¼, ¼) and 0.01 eV of Gaussian smearing. A learned potential proposed each route, and r²SCAN and HSE06 each relaxed its ends and its elastic band, unless a member's note says otherwise. The other hybrids are single points on HSE06's path, and the other functionals on r²SCAN's. Each member has its own lowest route, so the partner atoms can differ, as well as what the series changes. A route has a start and an end. Each is this route's own local minimum, with the reactants or the products side by side, and their lowest form can lie well under it. A site alone was relaxed once from the clean stack's structure, with no search for lower forms. Against 10 measured activation energies of H₂'s reaction with dangling bonds and of the H's loss, with zero-point terms, HSE06 was 0.35 eV off on average (16% of their size). That missed our marks, but beat predicting no change between like cases. The others' mean misses were: HISS 0.36 eV (17%), r²SCAN 0.39 eV (18%). At the Si and Ge of a channel, its barriers counted from H₂ in the gas were on average 0.33 eV too low (21%), and its energies to free an H atom 0.48 eV too high (18%). Some of the measured barriers count from H₂ dissolved in the oxide, which could move that first error by 0.1 eV (6%) either way. Those are all in Si, SiGe, SiC or SiO₂, and no other material's, passivant's or step's energy was checked. On SiO₂ on relaxed Si₀.₇₅Ge₀.₂₅(001): The alloy's order has two planes of pure Si and two of half Ge in turn, which a trend with depth will follow."}, {"for": ["50%: a dangling bond on Ge, backed by two Si and one Ge, with Si₀.₅Ge₀.₅"], "about": "Plane-wave PAW DFT, with waves that fade out about a cutoff of 510 eV and end at 561, the one k-point (¼, ¼, ¼) and 0.01 eV of Gaussian smearing. A learned potential proposed each route, and r²SCAN and HSE06 each relaxed its ends and its elastic band, unless a member's note says otherwise. The other hybrids are single points on HSE06's path, and the other functionals on r²SCAN's. Each member has its own lowest route, so the partner atoms can differ, as well as what the series changes. A route has a start and an end. Each is this route's own local minimum, with the reactants or the products side by side, and their lowest form can lie well under it. A site alone was relaxed once from the clean stack's structure, with no search for lower forms. Against 10 measured activation energies of H₂'s reaction with dangling bonds and of the H's loss, with zero-point terms, HSE06 was 0.35 eV off on average (16% of their size). That missed our marks, but beat predicting no change between like cases. The others' mean misses were: HISS 0.36 eV (17%), r²SCAN 0.39 eV (18%). At the Si and Ge of a channel, its barriers counted from H₂ in the gas were on average 0.33 eV too low (21%), and its energies to free an H atom 0.48 eV too high (18%). Some of the measured barriers count from H₂ dissolved in the oxide, which could move that first error by 0.1 eV (6%) either way. Those are all in Si, SiGe, SiC or SiO₂, and no other material's, passivant's or step's energy was checked."}, {"for": ["75%: a dangling bond on Ge, backed by two Si and one Ge, with Si₀.₂₅Ge₀.₇₅"], "about": "Plane-wave PAW DFT, with waves that fade out about a cutoff of 510 eV and end at 561, the one k-point (¼, ¼, ¼) and 0.01 eV of Gaussian smearing. A learned potential proposed each route, and r²SCAN and HSE06 each relaxed its ends and its elastic band, unless a member's note says otherwise. The other hybrids are single points on HSE06's path, and the other functionals on r²SCAN's. Each member has its own lowest route, so the partner atoms can differ, as well as what the series changes. A route has a start and an end. Each is this route's own local minimum, with the reactants or the products side by side, and their lowest form can lie well under it. A site alone was relaxed once from the clean stack's structure, with no search for lower forms. Against 10 measured activation energies of H₂'s reaction with dangling bonds and of the H's loss, with zero-point terms, HSE06 was 0.35 eV off on average (16% of their size). That missed our marks, but beat predicting no change between like cases. The others' mean misses were: HISS 0.36 eV (17%), r²SCAN 0.39 eV (18%). At the Si and Ge of a channel, its barriers counted from H₂ in the gas were on average 0.33 eV too low (21%), and its energies to free an H atom 0.48 eV too high (18%). Some of the measured barriers count from H₂ dissolved in the oxide, which could move that first error by 0.1 eV (6%) either way. Those are all in Si, SiGe, SiC or SiO₂, and no other material's, passivant's or step's energy was checked. On SiO₂ on relaxed Si₀.₂₅Ge₀.₇₅(001): The alloy's order has two planes of pure Ge and two of half Ge in turn, which a trend with depth will follow."}], "members": [{"member": "25%: a dangling bond on Ge, backed by two Si and one Ge, with Si₀.₇₅Ge₀.₂₅", "note": "In HSE06 and r²SCAN the H that is given off ends bonded to Si92, and not as a free atom.", "HSE06": 1.08, "HISS": 1.3, "LC-ωPBE": 1.36, "r²SCAN": 1.12, "r²SCAN+rVV10": 1.11, "RPBE": 0.83}, {"member": "50%: a dangling bond on Ge, backed by two Si and one Ge, with Si₀.₅Ge₀.₅", "note": "In HSE06 and r²SCAN the H that is given off ends bonded to Si92, and not as a free atom.", "HSE06": 1.15, "HISS": 1.36, "LC-ωPBE": 1.39, "r²SCAN": 1.2, "r²SCAN+rVV10": 1.2, "RPBE": 0.93}, {"member": "75%: a dangling bond on Ge, backed by two Si and one Ge, with Si₀.₂₅Ge₀.₇₅", "note": "In HSE06 and r²SCAN the H that is given off ends bonded to Si92, and not as a free atom.", "HSE06": 1.28, "HISS": 1.48, "r²SCAN": 1.32, "r²SCAN+rVV10": 1.31}], "agreement": {"margin": 0.05, "all methods": {"on_each_member's_sign": {"agree": 3, "disagree": 0}, "on_each_pair's_order": {"agree": 2, "disagree": 0, "too_close_to_tell": 1}}, "HISS against HSE06": {"on_each_member's_sign": {"agree": 3, "disagree": 0}, "on_each_pair's_order": {"agree": 3, "disagree": 0}, "mean_difference": 0.21, "mean_absolute_difference_as_percent_of_the_mean_size": 17.9, "mean_absolute_difference_in_changes_between_members_as_percent_of_their_mean_size": 10.0}, "r²SCAN against HSE06": {"on_each_member's_sign": {"agree": 3, "disagree": 0}, "on_each_pair's_order": {"agree": 3, "disagree": 0}, "mean_difference": 0.0433, "mean_absolute_difference_as_percent_of_the_mean_size": 3.7, "mean_absolute_difference_in_changes_between_members_as_percent_of_their_mean_size": 5.0}, "r²SCAN+rVV10 against HSE06": {"on_each_member's_sign": {"agree": 3, "disagree": 0}, "on_each_pair's_order": {"agree": 3, "disagree": 0}, "mean_difference": 0.0367, "mean_absolute_difference_as_percent_of_the_mean_size": 3.1, "mean_absolute_difference_in_changes_between_members_as_percent_of_their_mean_size": 10.0}, "LC-ωPBE against HSE06": {"on_each_member's_sign": {"agree": 2, "disagree": 0}, "on_each_pair's_order": {"agree": 0, "disagree": 0, "too_close_to_tell": 1}, "mean_difference": 0.26, "mean_absolute_difference_as_percent_of_the_mean_size": 23.3, "mean_absolute_difference_in_changes_between_members_as_percent_of_their_mean_size": 57.1}, "RPBE against HSE06": {"on_each_member's_sign": {"agree": 2, "disagree": 0}, "on_each_pair's_order": {"agree": 1, "disagree": 0}, "mean_difference": -0.235, "mean_absolute_difference_as_percent_of_the_mean_size": 21.1, "mean_absolute_difference_in_changes_between_members_as_percent_of_their_mean_size": 42.9}}}, {"quantity": "the reaction energy, in eV", "methods_and_checks": [{"for": ["25%: a dangling bond on Ge, backed by two Si and one Ge, with Si₀.₇₅Ge₀.₂₅"], "about": "Plane-wave PAW DFT, with waves that fade out about a cutoff of 510 eV and end at 561, the one k-point (¼, ¼, ¼) and 0.01 eV of Gaussian smearing. A learned potential proposed each route, and r²SCAN and HSE06 each relaxed its ends and its elastic band, unless a member's note says otherwise. The other hybrids are single points on HSE06's path, and the other functionals on r²SCAN's. Each member has its own lowest route, so the partner atoms can differ, as well as what the series changes. A route has a start and an end. Each is this route's own local minimum, with the reactants or the products side by side, and their lowest form can lie well under it. A site alone was relaxed once from the clean stack's structure, with no search for lower forms. Against 10 measured activation energies of H₂'s reaction with dangling bonds and of the H's loss, with zero-point terms, HSE06 was 0.35 eV off on average (16% of their size). That missed our marks, but beat predicting no change between like cases. The others' mean misses were: HISS 0.36 eV (17%), r²SCAN 0.39 eV (18%). At the Si and Ge of a channel, its barriers counted from H₂ in the gas were on average 0.33 eV too low (21%), and its energies to free an H atom 0.48 eV too high (18%). Some of the measured barriers count from H₂ dissolved in the oxide, which could move that first error by 0.1 eV (6%) either way. Those are all in Si, SiGe, SiC or SiO₂, and no other material's, passivant's or step's energy was checked. On SiO₂ on relaxed Si₀.₇₅Ge₀.₂₅(001): The alloy's order has two planes of pure Si and two of half Ge in turn, which a trend with depth will follow."}, {"for": ["50%: a dangling bond on Ge, backed by two Si and one Ge, with Si₀.₅Ge₀.₅"], "about": "Plane-wave PAW DFT, with waves that fade out about a cutoff of 510 eV and end at 561, the one k-point (¼, ¼, ¼) and 0.01 eV of Gaussian smearing. A learned potential proposed each route, and r²SCAN and HSE06 each relaxed its ends and its elastic band, unless a member's note says otherwise. The other hybrids are single points on HSE06's path, and the other functionals on r²SCAN's. Each member has its own lowest route, so the partner atoms can differ, as well as what the series changes. A route has a start and an end. Each is this route's own local minimum, with the reactants or the products side by side, and their lowest form can lie well under it. A site alone was relaxed once from the clean stack's structure, with no search for lower forms. Against 10 measured activation energies of H₂'s reaction with dangling bonds and of the H's loss, with zero-point terms, HSE06 was 0.35 eV off on average (16% of their size). That missed our marks, but beat predicting no change between like cases. The others' mean misses were: HISS 0.36 eV (17%), r²SCAN 0.39 eV (18%). At the Si and Ge of a channel, its barriers counted from H₂ in the gas were on average 0.33 eV too low (21%), and its energies to free an H atom 0.48 eV too high (18%). Some of the measured barriers count from H₂ dissolved in the oxide, which could move that first error by 0.1 eV (6%) either way. Those are all in Si, SiGe, SiC or SiO₂, and no other material's, passivant's or step's energy was checked."}, {"for": ["75%: a dangling bond on Ge, backed by two Si and one Ge, with Si₀.₂₅Ge₀.₇₅"], "about": "Plane-wave PAW DFT, with waves that fade out about a cutoff of 510 eV and end at 561, the one k-point (¼, ¼, ¼) and 0.01 eV of Gaussian smearing. A learned potential proposed each route, and r²SCAN and HSE06 each relaxed its ends and its elastic band, unless a member's note says otherwise. The other hybrids are single points on HSE06's path, and the other functionals on r²SCAN's. Each member has its own lowest route, so the partner atoms can differ, as well as what the series changes. A route has a start and an end. Each is this route's own local minimum, with the reactants or the products side by side, and their lowest form can lie well under it. A site alone was relaxed once from the clean stack's structure, with no search for lower forms. Against 10 measured activation energies of H₂'s reaction with dangling bonds and of the H's loss, with zero-point terms, HSE06 was 0.35 eV off on average (16% of their size). That missed our marks, but beat predicting no change between like cases. The others' mean misses were: HISS 0.36 eV (17%), r²SCAN 0.39 eV (18%). At the Si and Ge of a channel, its barriers counted from H₂ in the gas were on average 0.33 eV too low (21%), and its energies to free an H atom 0.48 eV too high (18%). Some of the measured barriers count from H₂ dissolved in the oxide, which could move that first error by 0.1 eV (6%) either way. Those are all in Si, SiGe, SiC or SiO₂, and no other material's, passivant's or step's energy was checked. On SiO₂ on relaxed Si₀.₂₅Ge₀.₇₅(001): The alloy's order has two planes of pure Ge and two of half Ge in turn, which a trend with depth will follow."}], "members": [{"member": "25%: a dangling bond on Ge, backed by two Si and one Ge, with Si₀.₇₅Ge₀.₂₅", "note": "In HSE06 and r²SCAN the H that is given off ends bonded to Si92, and not as a free atom.", "HSE06": 0.68, "HISS": 0.68, "LC-ωPBE": 0.59, "r²SCAN": 0.54, "r²SCAN+rVV10": 0.55, "RPBE": 0.6}, {"member": "50%: a dangling bond on Ge, backed by two Si and one Ge, with Si₀.₅Ge₀.₅", "note": "In HSE06 and r²SCAN the H that is given off ends bonded to Si92, and not as a free atom.", "HSE06": 0.65, "HISS": 0.63, "LC-ωPBE": 0.54, "r²SCAN": 0.51, "r²SCAN+rVV10": 0.51, "RPBE": 0.61}, {"member": "75%: a dangling bond on Ge, backed by two Si and one Ge, with Si₀.₂₅Ge₀.₇₅", "note": "In HSE06 and r²SCAN the H that is given off ends bonded to Si92, and not as a free atom.", "HSE06": 0.44, "HISS": 0.43, "r²SCAN": 0.31, "r²SCAN+rVV10": 0.32}], "agreement": {"margin": 0.05, "all methods": {"on_each_member's_sign": {"agree": 3, "disagree": 0}, "on_each_pair's_order": {"agree": 2, "disagree": 0, "too_close_to_tell": 1}}, "HISS against HSE06": {"on_each_member's_sign": {"agree": 3, "disagree": 0}, "on_each_pair's_order": {"agree": 2, "disagree": 0, "too_close_to_tell": 1}, "mean_difference": -0.01, "mean_absolute_difference_as_percent_of_the_mean_size": 1.7, "mean_absolute_difference_in_changes_between_members_as_percent_of_their_mean_size": 8.3}, "r²SCAN against HSE06": {"on_each_member's_sign": {"agree": 3, "disagree": 0}, "on_each_pair's_order": {"agree": 2, "disagree": 0, "too_close_to_tell": 1}, "mean_difference": -0.137, "mean_absolute_difference_as_percent_of_the_mean_size": 23.2, "mean_absolute_difference_in_changes_between_members_as_percent_of_their_mean_size": 4.2}, "r²SCAN+rVV10 against HSE06": {"on_each_member's_sign": {"agree": 3, "disagree": 0}, "on_each_pair's_order": {"agree": 2, "disagree": 0, "too_close_to_tell": 1}, "mean_difference": -0.13, "mean_absolute_difference_as_percent_of_the_mean_size": 22.0, "mean_absolute_difference_in_changes_between_members_as_percent_of_their_mean_size": 8.3}, "LC-ωPBE against HSE06": {"on_each_member's_sign": {"agree": 2, "disagree": 0}, "on_each_pair's_order": {"agree": 0, "disagree": 0, "too_close_to_tell": 1}, "mean_difference": -0.1, "mean_absolute_difference_as_percent_of_the_mean_size": 15.0, "mean_absolute_difference_in_changes_between_members_as_percent_of_their_mean_size": null}, "RPBE against HSE06": {"on_each_member's_sign": {"agree": 2, "disagree": 0}, "on_each_pair's_order": {"agree": 0, "disagree": 0, "too_close_to_tell": 1}, "mean_difference": -0.06, "mean_absolute_difference_as_percent_of_the_mean_size": 9.0, "mean_absolute_difference_in_changes_between_members_as_percent_of_their_mean_size": null}}}, {"quantity": "the top's height over the separated reactants, with the site neutral, any molecule in the gas and any carrier at the band edge of the material that each member names, in eV", "methods_and_checks": [{"for": ["25%: a dangling bond on Ge, backed by two Si and one Ge, with Si₀.₇₅Ge₀.₂₅"], "about": "Plane-wave PAW DFT, with waves that fade out about a cutoff of 510 eV and end at 561, the one k-point (¼, ¼, ¼) and 0.01 eV of Gaussian smearing. A learned potential proposed each route, and r²SCAN and HSE06 each relaxed its ends and its elastic band, unless a member's note says otherwise. The other hybrids are single points on HSE06's path, and the other functionals on r²SCAN's. Each member has its own lowest route, so the partner atoms can differ, as well as what the series changes. A route has a start and an end. Each is this route's own local minimum, with the reactants or the products side by side, and their lowest form can lie well under it. A site alone was relaxed once from the clean stack's structure, with no search for lower forms. Against 10 measured activation energies of H₂'s reaction with dangling bonds and of the H's loss, with zero-point terms, HSE06 was 0.35 eV off on average (16% of their size). That missed our marks, but beat predicting no change between like cases. The others' mean misses were: HISS 0.36 eV (17%), r²SCAN 0.39 eV (18%). At the Si and Ge of a channel, its barriers counted from H₂ in the gas were on average 0.33 eV too low (21%), and its energies to free an H atom 0.48 eV too high (18%). Some of the measured barriers count from H₂ dissolved in the oxide, which could move that first error by 0.1 eV (6%) either way. Those are all in Si, SiGe, SiC or SiO₂, and no other material's, passivant's or step's energy was checked. On SiO₂ on relaxed Si₀.₇₅Ge₀.₂₅(001): The alloy's order has two planes of pure Si and two of half Ge in turn, which a trend with depth will follow."}, {"for": ["50%: a dangling bond on Ge, backed by two Si and one Ge, with Si₀.₅Ge₀.₅"], "about": "Plane-wave PAW DFT, with waves that fade out about a cutoff of 510 eV and end at 561, the one k-point (¼, ¼, ¼) and 0.01 eV of Gaussian smearing. A learned potential proposed each route, and r²SCAN and HSE06 each relaxed its ends and its elastic band, unless a member's note says otherwise. The other hybrids are single points on HSE06's path, and the other functionals on r²SCAN's. Each member has its own lowest route, so the partner atoms can differ, as well as what the series changes. A route has a start and an end. Each is this route's own local minimum, with the reactants or the products side by side, and their lowest form can lie well under it. A site alone was relaxed once from the clean stack's structure, with no search for lower forms. Against 10 measured activation energies of H₂'s reaction with dangling bonds and of the H's loss, with zero-point terms, HSE06 was 0.35 eV off on average (16% of their size). That missed our marks, but beat predicting no change between like cases. The others' mean misses were: HISS 0.36 eV (17%), r²SCAN 0.39 eV (18%). At the Si and Ge of a channel, its barriers counted from H₂ in the gas were on average 0.33 eV too low (21%), and its energies to free an H atom 0.48 eV too high (18%). Some of the measured barriers count from H₂ dissolved in the oxide, which could move that first error by 0.1 eV (6%) either way. Those are all in Si, SiGe, SiC or SiO₂, and no other material's, passivant's or step's energy was checked."}, {"for": ["75%: a dangling bond on Ge, backed by two Si and one Ge, with Si₀.₂₅Ge₀.₇₅"], "about": "Plane-wave PAW DFT, with waves that fade out about a cutoff of 510 eV and end at 561, the one k-point (¼, ¼, ¼) and 0.01 eV of Gaussian smearing. A learned potential proposed each route, and r²SCAN and HSE06 each relaxed its ends and its elastic band, unless a member's note says otherwise. The other hybrids are single points on HSE06's path, and the other functionals on r²SCAN's. Each member has its own lowest route, so the partner atoms can differ, as well as what the series changes. A route has a start and an end. Each is this route's own local minimum, with the reactants or the products side by side, and their lowest form can lie well under it. A site alone was relaxed once from the clean stack's structure, with no search for lower forms. Against 10 measured activation energies of H₂'s reaction with dangling bonds and of the H's loss, with zero-point terms, HSE06 was 0.35 eV off on average (16% of their size). That missed our marks, but beat predicting no change between like cases. The others' mean misses were: HISS 0.36 eV (17%), r²SCAN 0.39 eV (18%). At the Si and Ge of a channel, its barriers counted from H₂ in the gas were on average 0.33 eV too low (21%), and its energies to free an H atom 0.48 eV too high (18%). Some of the measured barriers count from H₂ dissolved in the oxide, which could move that first error by 0.1 eV (6%) either way. Those are all in Si, SiGe, SiC or SiO₂, and no other material's, passivant's or step's energy was checked. On SiO₂ on relaxed Si₀.₂₅Ge₀.₇₅(001): The alloy's order has two planes of pure Ge and two of half Ge in turn, which a trend with depth will follow."}], "members": [{"member": "25%: a dangling bond on Ge, backed by two Si and one Ge, with Si₀.₇₅Ge₀.₂₅", "note": "In HSE06 and r²SCAN the H that is given off ends bonded to Si92, and not as a free atom.", "HSE06": 1.78, "HISS": 1.93, "LC-ωPBE": 1.97, "r²SCAN": 1.49, "r²SCAN+rVV10": 1.34, "RPBE": 1.89}, {"member": "50%: a dangling bond on Ge, backed by two Si and one Ge, with Si₀.₅Ge₀.₅", "note": "In HSE06 and r²SCAN the H that is given off ends bonded to Si92, and not as a free atom.", "HSE06": 1.74, "HISS": 1.88, "LC-ωPBE": 1.88, "r²SCAN": 1.46, "r²SCAN+rVV10": 1.31, "RPBE": 1.86}, {"member": "75%: a dangling bond on Ge, backed by two Si and one Ge, with Si₀.₂₅Ge₀.₇₅", "note": "In HSE06 and r²SCAN the H that is given off ends bonded to Si92, and not as a free atom.", "HSE06": 1.61, "HISS": 1.74, "LC-ωPBE": 1.74, "r²SCAN": 1.34, "r²SCAN+rVV10": 1.19, "RPBE": 1.73}], "agreement": {"margin": 0.05, "all methods": {"on_each_member's_sign": {"agree": 3, "disagree": 0}, "on_each_pair's_order": {"agree": 2, "disagree": 0, "too_close_to_tell": 1}}, "HISS against HSE06": {"on_each_member's_sign": {"agree": 3, "disagree": 0}, "on_each_pair's_order": {"agree": 2, "disagree": 0, "too_close_to_tell": 1}, "mean_difference": 0.14, "mean_absolute_difference_as_percent_of_the_mean_size": 8.2, "mean_absolute_difference_in_changes_between_members_as_percent_of_their_mean_size": 11.8}, "LC-ωPBE against HSE06": {"on_each_member's_sign": {"agree": 3, "disagree": 0}, "on_each_pair's_order": {"agree": 2, "disagree": 0, "too_close_to_tell": 1}, "mean_difference": 0.153, "mean_absolute_difference_as_percent_of_the_mean_size": 9.0, "mean_absolute_difference_in_changes_between_members_as_percent_of_their_mean_size": 35.3}, "r²SCAN against HSE06": {"on_each_member's_sign": {"agree": 3, "disagree": 0}, "on_each_pair's_order": {"agree": 2, "disagree": 0, "too_close_to_tell": 1}, "mean_difference": -0.28, "mean_absolute_difference_as_percent_of_the_mean_size": 16.4, "mean_absolute_difference_in_changes_between_members_as_percent_of_their_mean_size": 11.8}, "r²SCAN+rVV10 against HSE06": {"on_each_member's_sign": {"agree": 3, "disagree": 0}, "on_each_pair's_order": {"agree": 2, "disagree": 0, "too_close_to_tell": 1}, "mean_difference": -0.43, "mean_absolute_difference_as_percent_of_the_mean_size": 25.1, "mean_absolute_difference_in_changes_between_members_as_percent_of_their_mean_size": 11.8}, "RPBE against HSE06": {"on_each_member's_sign": {"agree": 3, "disagree": 0}, "on_each_pair's_order": {"agree": 2, "disagree": 0, "too_close_to_tell": 1}, "mean_difference": 0.117, "mean_absolute_difference_as_percent_of_the_mean_size": 6.8, "mean_absolute_difference_in_changes_between_members_as_percent_of_their_mean_size": 5.9}}}, {"quantity": "the reaction energy between the separated reactants and products, in eV", "methods_and_checks": [{"for": ["25%: a dangling bond on Ge, backed by two Si and one Ge, with Si₀.₇₅Ge₀.₂₅"], "about": "Plane-wave PAW DFT, with waves that fade out about a cutoff of 510 eV and end at 561, the one k-point (¼, ¼, ¼) and 0.01 eV of Gaussian smearing. A learned potential proposed each route, and r²SCAN and HSE06 each relaxed its ends and its elastic band, unless a member's note says otherwise. The other hybrids are single points on HSE06's path, and the other functionals on r²SCAN's. Each member has its own lowest route, so the partner atoms can differ, as well as what the series changes. A route has a start and an end. Each is this route's own local minimum, with the reactants or the products side by side, and their lowest form can lie well under it. A site alone was relaxed once from the clean stack's structure, with no search for lower forms. Against 10 measured activation energies of H₂'s reaction with dangling bonds and of the H's loss, with zero-point terms, HSE06 was 0.35 eV off on average (16% of their size). That missed our marks, but beat predicting no change between like cases. The others' mean misses were: HISS 0.36 eV (17%), r²SCAN 0.39 eV (18%). At the Si and Ge of a channel, its barriers counted from H₂ in the gas were on average 0.33 eV too low (21%), and its energies to free an H atom 0.48 eV too high (18%). Some of the measured barriers count from H₂ dissolved in the oxide, which could move that first error by 0.1 eV (6%) either way. Those are all in Si, SiGe, SiC or SiO₂, and no other material's, passivant's or step's energy was checked. On SiO₂ on relaxed Si₀.₇₅Ge₀.₂₅(001): The alloy's order has two planes of pure Si and two of half Ge in turn, which a trend with depth will follow."}, {"for": ["50%: a dangling bond on Ge, backed by two Si and one Ge, with Si₀.₅Ge₀.₅"], "about": "Plane-wave PAW DFT, with waves that fade out about a cutoff of 510 eV and end at 561, the one k-point (¼, ¼, ¼) and 0.01 eV of Gaussian smearing. A learned potential proposed each route, and r²SCAN and HSE06 each relaxed its ends and its elastic band, unless a member's note says otherwise. The other hybrids are single points on HSE06's path, and the other functionals on r²SCAN's. Each member has its own lowest route, so the partner atoms can differ, as well as what the series changes. A route has a start and an end. Each is this route's own local minimum, with the reactants or the products side by side, and their lowest form can lie well under it. A site alone was relaxed once from the clean stack's structure, with no search for lower forms. Against 10 measured activation energies of H₂'s reaction with dangling bonds and of the H's loss, with zero-point terms, HSE06 was 0.35 eV off on average (16% of their size). That missed our marks, but beat predicting no change between like cases. The others' mean misses were: HISS 0.36 eV (17%), r²SCAN 0.39 eV (18%). At the Si and Ge of a channel, its barriers counted from H₂ in the gas were on average 0.33 eV too low (21%), and its energies to free an H atom 0.48 eV too high (18%). Some of the measured barriers count from H₂ dissolved in the oxide, which could move that first error by 0.1 eV (6%) either way. Those are all in Si, SiGe, SiC or SiO₂, and no other material's, passivant's or step's energy was checked."}, {"for": ["75%: a dangling bond on Ge, backed by two Si and one Ge, with Si₀.₂₅Ge₀.₇₅"], "about": "Plane-wave PAW DFT, with waves that fade out about a cutoff of 510 eV and end at 561, the one k-point (¼, ¼, ¼) and 0.01 eV of Gaussian smearing. A learned potential proposed each route, and r²SCAN and HSE06 each relaxed its ends and its elastic band, unless a member's note says otherwise. The other hybrids are single points on HSE06's path, and the other functionals on r²SCAN's. Each member has its own lowest route, so the partner atoms can differ, as well as what the series changes. A route has a start and an end. Each is this route's own local minimum, with the reactants or the products side by side, and their lowest form can lie well under it. A site alone was relaxed once from the clean stack's structure, with no search for lower forms. Against 10 measured activation energies of H₂'s reaction with dangling bonds and of the H's loss, with zero-point terms, HSE06 was 0.35 eV off on average (16% of their size). That missed our marks, but beat predicting no change between like cases. The others' mean misses were: HISS 0.36 eV (17%), r²SCAN 0.39 eV (18%). At the Si and Ge of a channel, its barriers counted from H₂ in the gas were on average 0.33 eV too low (21%), and its energies to free an H atom 0.48 eV too high (18%). Some of the measured barriers count from H₂ dissolved in the oxide, which could move that first error by 0.1 eV (6%) either way. Those are all in Si, SiGe, SiC or SiO₂, and no other material's, passivant's or step's energy was checked. On SiO₂ on relaxed Si₀.₂₅Ge₀.₇₅(001): The alloy's order has two planes of pure Ge and two of half Ge in turn, which a trend with depth will follow."}], "members": [{"member": "25%: a dangling bond on Ge, backed by two Si and one Ge, with Si₀.₇₅Ge₀.₂₅", "note": "In HSE06 and r²SCAN the H that is given off ends bonded to Si92, and not as a free atom.", "HSE06": 1.48, "HISS": 1.39, "LC-ωPBE": 1.29, "r²SCAN": 1.35, "r²SCAN+rVV10": 1.25, "RPBE": 1.79}, {"member": "50%: a dangling bond on Ge, backed by two Si and one Ge, with Si₀.₅Ge₀.₅", "note": "In HSE06 and r²SCAN the H that is given off ends bonded to Si92, and not as a free atom.", "HSE06": 1.43, "HISS": 1.33, "LC-ωPBE": 1.23, "r²SCAN": 1.29, "r²SCAN+rVV10": 1.2, "RPBE": 1.72}, {"member": "75%: a dangling bond on Ge, backed by two Si and one Ge, with Si₀.₂₅Ge₀.₇₅", "note": "In HSE06 and r²SCAN the H that is given off ends bonded to Si92, and not as a free atom.", "HSE06": 1.39, "HISS": 1.29, "LC-ωPBE": 1.17, "r²SCAN": 1.25, "r²SCAN+rVV10": 1.17, "RPBE": 1.67}], "agreement": {"margin": 0.05, "all methods": {"on_each_member's_sign": {"agree": 3, "disagree": 0}, "on_each_pair's_order": {"agree": 1, "disagree": 0, "too_close_to_tell": 2}}, "HISS against HSE06": {"on_each_member's_sign": {"agree": 3, "disagree": 0}, "on_each_pair's_order": {"agree": 1, "disagree": 0, "too_close_to_tell": 2}, "mean_difference": -0.0967, "mean_absolute_difference_as_percent_of_the_mean_size": 6.7, "mean_absolute_difference_in_changes_between_members_as_percent_of_their_mean_size": 11.1}, "LC-ωPBE against HSE06": {"on_each_member's_sign": {"agree": 3, "disagree": 0}, "on_each_pair's_order": {"agree": 1, "disagree": 0, "too_close_to_tell": 2}, "mean_difference": -0.203, "mean_absolute_difference_as_percent_of_the_mean_size": 14.2, "mean_absolute_difference_in_changes_between_members_as_percent_of_their_mean_size": 33.3}, "r²SCAN against HSE06": {"on_each_member's_sign": {"agree": 3, "disagree": 0}, "on_each_pair's_order": {"agree": 1, "disagree": 0, "too_close_to_tell": 2}, "mean_difference": -0.137, "mean_absolute_difference_as_percent_of_the_mean_size": 9.5, "mean_absolute_difference_in_changes_between_members_as_percent_of_their_mean_size": 11.1}, "r²SCAN+rVV10 against HSE06": {"on_each_member's_sign": {"agree": 3, "disagree": 0}, "on_each_pair's_order": {"agree": 1, "disagree": 0, "too_close_to_tell": 2}, "mean_difference": -0.227, "mean_absolute_difference_as_percent_of_the_mean_size": 15.8, "mean_absolute_difference_in_changes_between_members_as_percent_of_their_mean_size": 11.1}, "RPBE against HSE06": {"on_each_member's_sign": {"agree": 3, "disagree": 0}, "on_each_pair's_order": {"agree": 1, "disagree": 0, "too_close_to_tell": 2}, "mean_difference": 0.293, "mean_absolute_difference_as_percent_of_the_mean_size": 20.5, "mean_absolute_difference_in_changes_between_members_as_percent_of_their_mean_size": 33.3}}}]}